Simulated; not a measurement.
{"material": "amorphous Ti₈₁Nb₁₉ oxide", "family": "optical oxide films and glasses", "design": {"base": "Ti", "second": "Nb", "second_percent": 19, "third": null, "third_percent": 0, "fourth": null, "fourth_percent": 0}, "nominal_atomic_percent": {"Nb": 6.14, "O": 67.69, "Ti": 26.17}, "method": "One cell of this glass, which learned potentials quenched from the melt and DFT then relaxed. One cell's values scatter about the glass's. Springs kept the hot anions from pairing. So fast a quench leaves more disorder than a real glass has, and the composition may really crystallise or unmix. VASP then calculated the cells in r²SCAN+rVV10 at one k-point, without spin. A cell counts as relaxed if no force is over 0.15 eV/Å. A learned potential proposes how the ions follow a strain or a field, and directions in which it slides are pinned. That can leave one cell's modulus a fifth too high. The moduli are Voigt's averages, an upper bound. Neighbours are counted within 1.32 times the cation's usual distance to its three nearest anions, and their means are over the cations. The mean bond length averages each kind of bond's median. The formation energy is from the elements' crystals and molecules, whose runs had their own cutoff and k-meshes, with no correction. The electrons' responses are plain r²SCAN's. The spectrum is of independent electrons on a finer mesh, with the empty bands raised by HSE06's shift. Tauc's line is fitted where α is 30,000 to 200,000 per cm, and no gap is given where it ends well below the cells' lowest transitions. The index is at 633 nm, from ε∞ in a finite field, with that spectrum's dispersion.", "check_against_measurements": {"summary": "Against measurements on dense films and bulk glasses of oxides and oxynitrides, this method's mean error, and its root-mean-square error in a change, were: density 1% low and 5% (45 cases); Young's modulus 18% low and 21% (29 cases); index 1% high and 3% (34 cases); dielectric constant κ 3% low and 37% (76 cases); Tauc gap 13% low and 23% (31 cases, and 1 with no value). Over amorphous materials of all sorts, they were 1% high and 2% for 50 bond lengths, and 1% high and 13% for 53 coordination numbers. No formation energy or thermal conductivity was compared.", "properties": {"density": {"bar": "met", "least_change_taken_as_resolved": "12%"}, "Young's modulus": {"bar": "missed, with an error in a change of 21% (23% among films), against a bar of 11% and 64% for predicting no change", "least_change_taken_as_resolved": "26%"}, "refractive index": {"bar": "missed, with an error in a change of 4.1% among films, against a bar of 3.5% and 19% for predicting no change", "least_change_taken_as_resolved": "7%"}, "dielectric constant κ": {"bar": "missed, with an error in a change of 37% (45% among films), against a bar of 15% and 90% for predicting no change", "least_change_taken_as_resolved": "57%"}, "Tauc gap": {"bar": "missed, with an error in a change of 23%, against a bar of 9% and 39% for predicting no change", "least_change_taken_as_resolved": "26%"}, "mean bond length": {"bar": "missed, with an error in a change of 2.7% among films, against a bar of 2% and 22% for predicting no change", "least_change_taken_as_resolved": "4%"}, "mean coordination number": {"bar": "missed, with an error in a change of 13% (15% among films), against a bar of 10% and 69% for predicting no change", "least_change_taken_as_resolved": "17%"}}}, "atoms_in_the_cell": {"Nb": 6, "O": 67, "Ti": 26}, "density_g_per_cm3": 4.263, "youngs_modulus_gpa": 128.111, "mean_coordination": 6.0, "mean_bond_length_angstrom": 1.975, "formation_energy_ev_per_atom": -3.205, "static_dielectric_constant": 29.352, "refractive_index": 2.458, "tauc_gap_ev": 4.037, "bulk_modulus_gpa": 114.034, "shear_modulus_gpa": 48.795, "electronic_dielectric_constant": 5.671, "hse06_gap_between_levels_at_gamma_ev": 4.191, "failures": [], "structure_from_the_learned_potential": {"cubic_cell_side_angstrom": 10.397, "positions_angstrom": {"Nb": [[2.312, 2.215, 8.26], [7.658, 4.112, 1.181], [5.663, 1.652, 2.163], [7.265, 7.037, 1.425], [2.444, 7.28, 3.157], [1.76, 7.189, 10.139]], "O": [[6.437, 1.651, 7.892], [1.884, 6.396, 8.334], [0.503, 8.595, 5.981], [0.473, 5.781, 6.596], [1.069, 6.738, 4.424], [9.314, 0.469, 1.856], [4.963, 3.127, 5.596], [2.372, 8.84, 0.538], [0.246, 8.083, 9.59], [7.482, 2.654, 2.528], [2.415, 3.74, 4.77], [0.687, 2.865, 9.114], [7.008, 0.163, 2.585], [1.644, 1.669, 6.599], [2.566, 4.099, 7.994], [7.466, 3.359, 9.648], [2.159, 0.432, 8.997], [6.72, 5.533, 0.169], [7.831, 2.029, 5.105], [8.871, 5.698, 1.372], [8.729, 0.807, 9.735], [5.852, 7.926, 0.63], [8.29, 4.661, 4.893], [6.318, 1.005, 0.378], [8.279, 6.633, 8.629], [1.409, 6.556, 1.606], [6.86, 7.525, 5.756], [6.793, 5.334, 2.646], [3.53, 5.824, 3.202], [4.906, 8.65, 7.325], [0.554, 5.415, 10.007], [4.412, 9.876, 9.451], [3.728, 7.337, 9.46], [7.141, 7.728, 3.18], [5.173, 4.115, 8.721], [9.446, 3.356, 0.757], [3.09, 7.877, 5.138], [7.108, 9.306, 9.113], [9.055, 9.298, 7.583], [3.573, 2.344, 10.111], [0.099, 4.603, 3.222], [9.289, 4.207, 8.114], [3.442, 8.808, 2.843], [10.248, 1.692, 3.766], [3.61, 6.179, 6.714], [4.108, 0.616, 1.874], [3.9, 0.238, 5.906], [6.791, 10.327, 6.189], [5.191, 8.899, 4.548], [0.755, 8.972, 3.048], [4.148, 1.677, 7.789], [4.38, 3.265, 2.87], [5.269, 1.098, 4.091], [9.032, 6.866, 4.538], [2.167, 0.848, 3.934], [8.435, 8.46, 0.693], [7.088, 4.28, 7.009], [5.418, 5.729, 4.93], [2.301, 8.728, 7.54], [10.289, 3.471, 5.691], [5.593, 3.258, 0.866], [5.697, 6.47, 8.293], [1.538, 0.909, 1.161], [1.827, 3.658, 1.527], [8.753, 9.783, 4.382], [8.972, 1.768, 7.495], [3.375, 5.186, 0.014]], "Ti": [[7.064, 5.151, 8.57], [1.786, 7.266, 6.457], [10.134, 5.28, 4.847], [3.919, 5.634, 8.531], [7.826, 0.197, 7.766], [3.841, 10.276, 3.967], [7.882, 10.327, 0.752], [0.714, 4.808, 8.28], [3.554, 3.745, 1.012], [3.528, 9.929, 7.673], [4.815, 7.383, 5.884], [5.485, 2.439, 9.329], [10.086, 8.392, 4.479], [8.43, 1.209, 3.583], [8.858, 8.231, 9.054], [9.236, 2.572, 9.235], [5.363, 1.482, 6.18], [8.481, 3.274, 6.335], [6.959, 9.028, 4.774], [4.139, 4.255, 4.367], [1.289, 2.358, 4.946], [0.336, 4.692, 1.43], [2.965, 0.095, 0.31], [7.175, 6.038, 4.355], [5.363, 8.273, 9.223], [0.696, 0.384, 2.591]]}}, "structure_relaxed_by_dft": {"cubic_cell_side_angstrom": 10.383, "positions_angstrom": {"Nb": [[2.31, 2.213, 8.261], [7.637, 4.095, 1.185], [5.619, 1.651, 2.162], [7.256, 7.027, 1.426], [2.462, 7.273, 3.157], [1.77, 7.165, 10.125]], "O": [[6.439, 1.652, 7.88], [1.9, 6.372, 8.317], [0.51, 8.609, 5.966], [0.416, 5.824, 6.617], [1.112, 6.707, 4.451], [9.293, 0.435, 1.847], [4.955, 3.128, 5.592], [2.376, 8.807, 0.554], [0.253, 8.055, 9.567], [7.467, 2.648, 2.515], [2.408, 3.751, 4.745], [0.683, 2.855, 9.07], [6.98, 0.173, 2.559], [1.675, 1.673, 6.581], [2.562, 4.096, 7.952], [7.434, 3.344, 9.652], [2.16, 0.42, 8.975], [6.678, 5.529, 0.183], [7.815, 2.022, 5.095], [8.857, 5.691, 1.341], [8.712, 0.805, 9.714], [5.843, 7.949, 0.644], [8.295, 4.67, 4.927], [6.307, 1.04, 0.352], [8.245, 6.629, 8.632], [1.408, 6.541, 1.609], [6.895, 7.506, 5.789], [6.812, 5.305, 2.655], [3.547, 5.811, 3.17], [4.917, 8.649, 7.323], [0.547, 5.4, 9.977], [4.418, 9.868, 9.448], [3.733, 7.336, 9.439], [7.104, 7.715, 3.184], [5.155, 4.11, 8.722], [9.431, 3.351, 0.748], [3.096, 7.905, 5.119], [7.107, 9.309, 9.13], [9.016, 9.255, 7.546], [3.544, 2.359, 10.09], [0.082, 4.6, 3.21], [9.25, 4.208, 8.13], [3.478, 8.792, 2.834], [10.226, 1.709, 3.738], [3.588, 6.183, 6.676], [4.101, 0.609, 1.827], [3.893, 0.233, 5.917], [6.781, 10.314, 6.192], [5.203, 8.867, 4.591], [0.784, 8.96, 3.05], [4.157, 1.662, 7.794], [4.386, 3.249, 2.891], [5.248, 1.07, 4.087], [9.045, 6.854, 4.48], [2.167, 0.854, 3.922], [8.429, 8.429, 0.692], [7.058, 4.253, 7.008], [5.425, 5.746, 4.922], [2.305, 8.692, 7.554], [10.293, 3.474, 5.703], [5.55, 3.256, 0.87], [5.678, 6.466, 8.254], [1.529, 0.913, 1.141], [1.823, 3.648, 1.526], [8.739, 9.763, 4.367], [8.959, 1.77, 7.492], [3.313, 5.202, 10.377]], "Ti": [[7.036, 5.137, 8.563], [1.789, 7.264, 6.449], [10.143, 5.276, 4.841], [3.903, 5.62, 8.497], [7.831, 0.209, 7.767], [3.835, 10.218, 4.016], [7.839, 10.306, 0.729], [0.707, 4.808, 8.241], [3.537, 3.775, 1.014], [3.525, 9.911, 7.671], [4.841, 7.38, 5.89], [5.464, 2.418, 9.324], [10.086, 8.39, 4.464], [8.412, 1.209, 3.569], [8.856, 8.214, 9.038], [9.214, 2.586, 9.245], [5.374, 1.488, 6.184], [8.474, 3.272, 6.336], [6.979, 9.008, 4.807], [4.14, 4.266, 4.371], [1.305, 2.346, 4.922], [0.33, 4.708, 1.418], [2.957, 0.08, 0.302], [7.188, 6.034, 4.357], [5.367, 8.259, 9.226], [0.685, 0.387, 2.571]]}}, "run_times": ["melt and quench on the learned potential PET-MAD-S 1.6 (with VASP's single points, to correct its pressure), 6 runs (99 atoms): 4,965 to 7,181 s each on 4 vCPUs (AMD EPYC, Intel Xeon).", "r²SCAN+rVV10 relaxation in VASP, 6 runs (99 atoms): 781 to 6,921 s each on 16 vCPUs (AMD EPYC, Intel Xeon).", "r²SCAN response to a field in VASP, 4 runs (99 atoms): 1,360 to 3,666 s each on 16 vCPUs (AMD EPYC, Intel Xeon).", "r²SCAN+rVV10 force constants in VASP, 4 runs (99 atoms): 1,073 to 2,251 s each on 16 vCPUs (AMD EPYC, Intel Xeon).", "r²SCAN+rVV10 elastic constants in VASP, 5 runs (99 atoms): 1,190 to 3,271 s each on 16 vCPUs (AMD EPYC).", "HSE06 levels in VASP, 4 runs (99 atoms): 205 to 388 s each on 16 vCPUs (AMD EPYC).", "r²SCAN optical spectrum in VASP, 4 runs (99 atoms): 600 to 1,587 s each on 16 vCPUs (AMD EPYC)."]}